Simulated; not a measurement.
{"formula": "SrPt2P2", "space_group": "P4/nmm", "property": "optical response and colour of a metal", "method": {"name": "r²SCAN", "program": "dft", "known_error": "In our tests on 21 metals, its reflectance near 633 nm missed the measured one by 4 percentage points in the median, but by 19 to 28 in copper, TiN and AuAl₂, and in an earlier test by 38 in VN."}, "notes": ["The spectrum is that of independent particles, without local fields or spin–orbit coupling. The free electrons' damping isn't calculated, but taken as 0.1 eV. The transitions between bands are smeared by 0.1 eV, and their lifetimes, which would smooth peaks and dips, are left out.", "A reflectance is a flat surface's at normal incidence, and the colour is that of its mirror reflection in daylight. They and ε are means over polarisations. The film is free-standing and has that mean ε, and the sunlight is AM1.5G. The sphere is far smaller than the wavelength, and a value for a range is a mean over photon energy.", "The lowest plasmon is taken as the first energy at which ε₁ rises through zero with an ε₂ under 2, or under 5 if that zero is sharp. The strongest peak of energy loss can lie far higher. Over 8 eV ε₁ often grazes zero, so the plasmon can be many eV wide, and another zero could have counted. Its energy hasn't been tested against measurement."], "structure": {"origin_choice": 2, "cell": {"a": 4.333, "c": 9.616}, "sites": [["Sr", "2c", 0.25, 0.25, 0.2556], ["Pt", "2a", 0.75, 0.25, 0], ["Pt", "2c", 0.25, 0.25, 0.6121], ["P", "2b", 0.75, 0.25, 0.5], ["P", "2c", 0.25, 0.25, 0.8683]], "relaxed_in": "r²SCAN", "starting_structure": "a guess, made by putting other elements into a known structure and scaling its cell"}, "values": {"unscreened_plasma_energy_of_free_electrons_eV": 4.25, "least_unscreened_plasma_energy_over_polarisations_eV": 3.02, "polarisation_of_plasmon_and_onset": "across c", "lowest_plasmon_eV": 17.2, "interband_onset_eV": null, "reflectance_percent": {"450 nm": 35, "550 nm": 46, "633 nm": 55, "650 nm": 56}, "permittivity_at_633_nm": {"ε1": -4.9, "ε2": 12}, "interband_ε2": {"0.5 eV": 32, "0.75 eV": 23, "1 eV": 18, "1.25 eV": 24, "1.5 eV": 19, "2 eV": 11, "3 eV": 7.2, "5 eV": 7.0}, "plasmonic_quality_−ε1/ε2_at_633_nm": 0.4, "colour_CIELAB": {"L*": 74, "a*": 2, "b*": 12, "C*": 12}, "sunlight_absorbed_by_an_opaque_piece_percent": 45, "daylight_through_a_10_nm_film_percent": 41, "width_of_hyperbolic_range_eV": 0.0, "absorption_of_a_small_sphere_in_water_um2_per_um3": {"400 to 700 nm": 24, "700 to 1350 nm": 7.1}, "mean_interband_ε2_from_800_to_2500_nm": 22}, "ground_state": {"method": "r²SCAN", "program": "dft", "energy_above_hull_meV_per_atom": 139, "magnetic_order": "none"}, "notes_on_the_results": {"notes": ["The free electrons' plasma energy is 4.25 eV (4.7 across c and 3.0 along c). The plasmon is given for light polarised across c, where the crystal conducts best. That polarisation's ε₁ first rises through zero at 2.16 eV, but with an ε₂ of 9.2 that is too damped to count as a plasmon. The lowest zero that is sharp, or has little loss, is the plasmon at 17.20 eV.", "Up to 8 eV, the mean ε₂ of the transitions between bands has a local peak of 25 at 1.3 eV. For light polarised across c, the ε₂ of the transitions between bands is already over 1 at 0.3 eV, the lowest energy that is looked at, so no onset is given. A clear window, in which it stays under 1 just above the plasmon, is looked for only where the plasmon lies under 5 eV.", "At 633 nm, depending on the polarisation, it reflects 52% across c and 61% along c, a contrast of 9 points.", "The absorption of a small sphere of it in water has no strong, clear peak between 0.5 and 5 eV. The sphere's plasmon needs ε₁ near −3.5 and a small ε₂.", "From 0.75 eV to 1.32 eV, ε₁ is negative for one polarisation and positive for another, and that is the widest of several such stretches. But to count as hyperbolic it has to be larger in size than ε₂ in both, and no such range is 0.05 eV wide. Within that stretch it comes nearest at 1.08 eV, where ε is −12 + 18i across c and 14 + 25i along c."]}, "run_times": {"this_property": ["r²SCAN single point with independent-particle optics (10 atoms, 300 k-points, 75-point k-mesh for the optics, 142 bands, k·p interpolation between the k-points): 55 s on 4 vCPUs (AMD EPYC)."]}}